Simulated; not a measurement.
{"formula": "Bi2Te3", "space_group": "Fmm2", "property": "Seebeck coefficient against doping and temperature", "of": {"carriers": "electrons"}, "method": {"name": "Boltzmann equation at a constant relaxation time, on HSE06's bands with spin–orbit coupling, as our own script fitted them to its levels and r²SCAN's", "program": "The DFT code and BoltzTraP2 26.3.1", "known_error": "In our tests on five undoped semimetals at 300 K, it had the wrong sign in two, and missed the measured coefficients by 8 to 79 μV/K, while it gave another, Fe₂VAl, a false gap of about 1 eV. In later tests with the DFT code on ScAs and WSi₂, whose bands overlap by over 1 eV, it had the right signs, and missed their small coefficients by up to 7 μV/K. In our tests on 16 doped crystals with gaps under 1 eV in r²SCAN, it missed 66 measured coefficients by 20 μV/K in the median, and nine in ten by under 70. Our checks add no k-points between the lines that a note describes, so a value can occasionally be off by several times what they show, above all where many bands cross near an edge, as in a supercell."}, "notes": ["The undoped values hang on the gap, and the coefficient above all on the assumption that electrons and holes have the same relaxation time.", "Each mass is that of one parabolic band with as many electrons and the same conductivity or Seebeck coefficient. Those are of the electrons alone, and count the undoped crystal's own among them.", "While one sign of carrier conducts, the coefficient depends on how the relaxation time changes with energy, and not on its length. The second set of values has scattering in proportion to the density of states, which in doped crystals missed measurements by more, nearly always falling short, and sometimes had the wrong sign.", "Doping only moves the Fermi level in the static crystal's bands, which is crude at 10²¹ per cm³. Phonon drag and polarons are left out, and whether the crystal can be so doped or so heated isn't calculated.", "The remaining notes are on the crystal's structure and ground state.", "The ground state's two gaps alone don't show whether spin–orbit coupling has inverted the bands.", "Without spin–orbit coupling, the gap in r²SCAN+rVV10 of a compound of Pb, Bi or Po can be far wider than the real one, as it is in PbTe and Bi₂Te₃.", "With spin–orbit coupling a gap in r²SCAN+rVV10 is usually too narrow, unless the bands are inverted, so it needn't be nearer the real one than the gap without."], "caution": "Some of these results are doubtful; see the notes after them.", "values": {"net_doping_per_cm3": [1e+18, 1e+19, 1e+20, 1e+21], "seebeck_coefficient_microvolt_per_K": {"300 K": [-295, -184, -42, null], "600 K": [-92, -150, -83, null], "900 K": [-56, -78, -108, null]}, "seebeck_coefficient_with_scattering_by_density_of_states_microvolt_per_K": {"300 K": [-302, -149, -25, null], "600 K": [-205, -184, -55, null], "900 K": [-156, -150, -77, null]}, "seebeck_coefficient_by_axis_microvolt_per_K": {"a": {"300 K": [-291, -181, -42, null], "600 K": [-106, -156, -83, null], "900 K": [-78, -96, -109, null]}, "b": {"300 K": [153, -141, -102, null], "600 K": [352, 246, -161, null], "900 K": [278, 247, -141, null]}, "c": {"300 K": [-326, -189, -39, null], "600 K": [-144, -176, -80, null], "900 K": [-95, -110, -105, null]}}, "conductivity_over_relaxation_time_1e18_per_ohm_m_s": {"300 K": [0.19, 1.4, 11, null], "600 K": [1.5, 2.0, 10, null], "900 K": [4.0, 4.3, 9.8, null]}, "conductivity_over_relaxation_time_by_axis_1e18_per_ohm_m_s": {"a": {"300 K": [0.29, 2.1, 16, null], "600 K": [2.2, 2.9, 15, null], "900 K": [5.8, 6.2, 15, null]}, "b": {"300 K": [0.015, 0.051, 0.59, null], "600 K": [0.3, 0.22, 0.74, null], "900 K": [1.0, 0.92, 1.1, null]}, "c": {"300 K": [0.26, 2.0, 15, null], "600 K": [2.0, 2.8, 14, null], "900 K": [5.3, 5.8, 14, null]}}, "undoped_seebeck_coefficient_microvolt_per_K": {"300 K": -160, "600 K": -81, "900 K": -53}, "undoped_seebeck_coefficient_with_scattering_by_density_of_states_microvolt_per_K": {"300 K": -332, "600 K": -206, "900 K": -157}, "undoped_seebeck_coefficient_by_axis_microvolt_per_K": {"a": {"300 K": -157, "600 K": -96, "900 K": -75}, "b": {"300 K": 442, "600 K": 359, "900 K": 281}, "c": {"300 K": -255, "600 K": -137, "900 K": -93}}, "undoped_conductivity_over_relaxation_time_1e18_per_ohm_m_s": {"300 K": 0.1, "600 K": 1.4, "900 K": 4.0}, "undoped_conductivity_over_relaxation_time_by_axis_1e18_per_ohm_m_s": {"a": {"300 K": 0.16, "600 K": 2.1, "900 K": 5.8}, "b": {"300 K": 0.019, "600 K": 0.31, "900 K": 1.0}, "c": {"300 K": 0.13, "600 K": 1.9, "900 K": 5.3}}, "undoped_carriers_of_each_sign_per_cm3": {"300 K": 5.2e+17, "600 K": 8.7e+18, "900 K": 2.8e+19}, "fermi_level_above_the_conduction_band_bottom_eV": {"300 K": [-0.04, 0.02, 0.18, null], "600 K": [-0.03, 0.0, 0.17, null], "900 K": [0.0, 0.02, 0.16, null]}, "conductivity_mass_in_electron_masses": {"300 K": [0.19, 0.2, 0.27, null], "600 K": [0.23, 0.23, 0.28, null], "900 K": [0.27, 0.27, 0.3, null]}, "seebeck_mass_in_electron_masses": {"300 K": [0.39, 0.39, 0.3, null], "600 K": [0.36, 0.36, 0.32, null], "900 K": [0.34, 0.34, 0.33, null]}, "highest_power_factor_over_relaxation_time_1e10_W_per_m_K2_s": {"300 K": 4.8, "600 K": 8.7, "900 K": 13}, "doping_at_that_power_factor_per_cm3": {"300 K": 2e+19, "600 K": 4e+19, "900 K": 5e+20}, "seebeck_coefficient_at_that_power_factor_microvolt_per_K": {"300 K": -154, "600 K": -130, "900 K": -64}, "with_a_coefficient_of_at_least_100_microvolt_per_K": {"highest_power_factor_over_relaxation_time_1e10_W_per_m_K2_s": {"900 K": 12}, "doping_at_that_power_factor_per_cm3": {"900 K": 1e+20}, "seebeck_coefficient_at_that_power_factor_microvolt_per_K": {"900 K": -103}}, "gap_of_these_bands_eV": 0.17}, "structure": {"cell": {"a": 4.393, "b": 21.723, "c": 7.517}, "sites": [["Bi", "8c", 0, 0.0962, 0], ["Te", "4a", 0, 0, 0.3337], ["Te", "8c", 0, 0.1754, 0.6642]], "relaxed_in": "r²SCAN+rVV10", "starting_structure": "a calculated one from the Alexandria database"}, "ground_state": {"method": "r²SCAN+rVV10", "program": "dft", "energy_above_hull_meV_per_atom": 16, "magnetic_order": "none"}, "notes_on_the_results": {"notes": ["The bands are r²SCAN's, corrected by a fit to HSE06's own levels at 68 k-points. Near the edges the fit misses a point that is left out of it by about 6 meV, on average.", "The bands have a gap of 0.17 eV, against a gap of 0.15 eV in r²SCAN with spin–orbit coupling. HSE06 was made self-consistent on a thin k-mesh, which can widen a narrow gap by about 0.05 eV.", "Within 0.3 eV of their bottom, the conduction bands have minima at Γ (one valley).", "The sums count the calculated bands' states within 1.2 eV of the band edges, with BoltzTraP2's limit on the Fermi function's argument (fd._FD_XMAX) set to 60. For the second set, our script finds the mean squared velocity at each energy in bins of 0.005 meV, on up to eight randomly shifted k-meshes.", "BoltzTraP2 interpolated the bands from 1,526 k-points that symmetry leaves distinct, and misses further points near the edges by about 2 meV. The crystal's lattice planes lie up to 10.9 Å apart, so each k-point near a band edge was put on a line of 12 across the zone, at right angles to those planes. As a check, the sums were repeated with lines of half as many, and with a Fourier series that is smoother from one line to the next, and on a coarser mesh of the interpolated bands, each time with other random shifts. That changes the given tables of Seebeck coefficients and conductivities by 2% or less, with a coefficient's size taken as at least 86 μV/K and at most 500.", "The undoped crystal's own electrons and holes change the coefficient by 10 μV/K or more up to 10¹⁸ per cm³ at 300 K, up to 10¹⁹ at 600 K and up to 10²⁰ at 900 K, and the second set's often at heavier doping and lower temperature too. Those values hang on the gap, and on giving electrons and holes the same relaxation time.", "A null Seebeck coefficient at one doping is where the Fermi level would lie over 0.5 eV beyond the gap, which wasn't calculated.", "The values without an axis are for grains of all orientations side by side. It can conduct under 5% as well along b as it does at best, so the coefficient there is of little use, and a few carriers of the other sign can set it.", "The highest power factor is sought among the dopings of 10¹⁷ to 10²¹ per cm³ that give the coefficient the carriers' own sign, and leave the Fermi level within 0.5 eV of the gap. At 900 K it is still rising at one of those limits. At 900 K its coefficient is under 100 μV/K in size, so the carriers' own conduction of heat would leave a poor thermoelectric.", "The remaining notes are on the crystal's structure and ground state.", "The crystal's relaxation moved far from the starting structure.", "The crystal's relaxation began in space group C2 with 5 atoms in the primitive cell, and ended within 0.03 Å of the higher symmetry of space group Fmm2.", "The crystal lies 16 meV per atom above another structure of this formula, a measured one (COD 9012064) in space group R-3m."]}, "run_times": {"this_property": ["r²SCAN single point, 2 runs (5 atoms): 8 s (54 k-points) and 19 s (243 k-points) on 4 vCPUs (AMD EPYC).", "r²SCAN single point with band energies (5 atoms, 147 k-points, bands at 220 k-points): 15 s on 16 vCPUs (AMD EPYC).", "r²SCAN single point with band energies (5 atoms, 147 k-points, bands at 5 k-points): 10 s on 4 vCPUs (AMD EPYC).", "r²SCAN+SOC single point with band energies, 9 runs (5 atoms, 147 k-points): from 11 s (bands at 5 k-points) to 27 s (bands at 138 k-points) on 16 vCPUs, summing to 2.9 min.", "Gaussian-process model of a hybrid's correction to the bands, 4 runs: 2 to 4 s each on 4 vCPUs, summing to 11 s.", "HSE06+SOC single point with band energies, 3 runs (5 atoms, 30 k-points, light settings): from 83 s to 2.1 min (both of those: bands at 17 k-points) on 16 vCPUs (AMD EPYC), summing to 5.1 min.", "r²SCAN+SOC single point with band energies, 6 runs (5 atoms, 147 k-points, bands at 166 k-points): 66 s to 1.9 min each on 16 vCPUs (Intel Xeon), summing to 8.5 min.", "BoltzTraP2, band interpolation and Boltzmann transport, 2 runs (5 atoms, 12 bands, 1,526 irreducible k-points): 2.3 min each on 16 vCPUs (AMD EPYC).", "BoltzTraP2, band interpolation and Boltzmann transport, 2 runs (5 atoms, 12 bands): 73 s (1,526 irreducible k-points) and 96 s (1,184 irreducible k-points) on 4 vCPUs (AMD EPYC).", "BoltzTraP2, band interpolation and search for valleys (5 atoms, 12 bands, 536 irreducible k-points): 28 s on 4 vCPUs (AMD EPYC).", "Together these used 6.0 vCPU-hours."]}}